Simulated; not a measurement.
{"formula": "Ba8Rh2Ag", "space_group": "C2/m", "property": "magnetic ground state among collinear orders", "method": {"name": "r²SCAN", "program": "dft", "known_error": "On metals with no moment on V to Ni or in an f shell in our tests, it told rightly whether a magnet has a net moment or is an antiferromagnet in 4 of 7, gave moments to 7 of 18 that have no magnetic order, and made weak magnets' moments several times too large. Its competing phases and elements may have used any of our builds. Put on one zero, their energies agreed within 0.13 meV per atom in nine of ten, but about one magnetic run in fifty ended in another state."}, "notes": ["The polarisation is averaged over about 0.1 eV."], "caution": "Some of these results are doubtful; see the notes after them.", "values": {"magnetic_order": "ferromagnetic", "kind_of_order_is_decided_in_this_method": false, "net_moment_μB_per_formula_unit": 0.35, "magnetisation_T": 0.008, "spin_polarisation_at_fermi_level_percent": 7, "list_of_orders": [{"order": "parallel spins", "energy_meV_per_magnetic_atom": 0}, {"order": "no moments", "energy_meV_per_magnetic_atom": 9.1}]}, "structure": {"cell": {"a": 17.161, "b": 8.048, "c": 7.614, "beta": 106.78}, "sites": [["Ba", "4i", 0.1791, 0, 0.3926], ["Ba", "4i", 0.4156, 0, 0.7158], ["Ba", "8j", 0.1369, 0.2439, 0.8589], ["Rh", "4i", 0.2694, 0, 0.7929], ["Ag", "2a", 0, 0, 0]], "relaxed_in": "r²SCAN", "starting_structure": "a calculated one from the Alexandria database"}, "ground_state": {"method": "r²SCAN", "program": "dft", "energy_above_hull_meV_per_atom": 94}, "notes_on_the_results": {"notes": ["By their coarse meshes of k-points, the list's energies can be several meV off.", "The magnetic order is undecided, since no order with opposed spins was tried. The values are for parallel spins. The moment lies between the atoms. DFT often gives a metal weak moments that the real one lacks, so this one's may not be real.", "This is the lowest state found from two collinear starts. The list's distances and energies, per Rh or Ag atom, are from rougher runs with fewer k-points, on the structure relaxed from parallel spins. With the two compared states relaxed and with the full k-points, the best other state lies 4.9 meV per Rh or Ag atom higher. Most of the moment lies outside the spheres of the atoms that count as magnetic, so these energies aren't couplings between those atoms' spins."]}}